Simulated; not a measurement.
{"formula": "Cs4Tl3AgBr8", "space_group": "R-3m", "property": "orbital make-up of the electronic states", "method": {"name": "r²SCAN+rVV10, with Löwdin's projections of the states", "program": "our DFT code", "known_error": "In our tests on 61 crystals, our DFT code and VASP agreed within 0.05 eV on a centre and 1 point on a share nine times in ten, but another choice of orbitals often changes a share by 10 to 60% of itself, and typically moves a centre by 0.1 eV, or by 0.3 for an early metal's d and 0.7 for a metal's p."}, "notes": ["Our DFT code projects the states on free atoms' orbitals, made orthogonal by Löwdin's method, and our own script averages over energy, so counts and shares are approximate.", "A shell's centre is the mean energy of the middle 80% of its filled states, over all its element's atoms, and its marks are the means around their 10% and 90% points. Its count includes its share of the bonds, so a formally empty shell has one too.", "Energies are from the valence-band top, and states are counted down to −12 eV, or −17 for Cs 5p, Tl 6s, Tl 6p and Br 4p. A shell may have gaps between its marks, so its centre is a mean and needn't be a level. Weight in a distant band can pull a mark far out, and the centre too.", "The shares of the highest filled and the lowest empty state are means over any states that are degenerate with them. Those within 0.3 eV can differ, since a flatter band nearby can outweigh that state.", "The empty d shell of Cs isn't projected on, so the other atoms' shares take in part of that weight.", "These states are calculated without spin–orbit coupling, which would split Br 4p, Cs 5p and Tl 6p.", "The remaining notes are on the crystal's structure and ground state.", "r²SCAN+rVV10 puts Cu's and Ag's filled d levels too high, so such a compound's gap is typically 1 to 2 eV too narrow, and can close.", "With spin–orbit coupling a gap in r²SCAN+rVV10 is usually too narrow, so it needn't be nearer the real one than the gap without."], "caution": "Some of these results are doubtful; see the notes after them.", "structure": {"cell": {"a": 9.63, "c": 23.287}, "sites": [["Cs", "3a", 0, 0, 0], ["Cs", "9e", 0.5, 0, 0], ["Tl", "9d", 0.5, 0, 0.5], ["Ag", "3b", 0, 0, 0.5], ["Br", "6c", 0, 0, 0.2415], ["Br", "18h", 0.1543, 0.8457, 0.5693]], "relaxed_in": "r²SCAN+rVV10", "starting_structure": "a calculated one from the Alexandria database"}, "values": {"filled_shells": {"Cs 5p": {"electrons_per_atom": 6.0, "centre_eV": -7.3, "lower_mark_eV": -7.8, "upper_mark_eV": -7.1}, "Tl 6s": {"electrons_per_atom": 2.0, "centre_eV": -3.37, "lower_mark_eV": -4.3, "upper_mark_eV": -0.1}, "Tl 6p": {"electrons_per_atom": 0.8, "centre_eV": null, "lower_mark_eV": null, "upper_mark_eV": -1.3}, "Ag 4d": {"electrons_per_atom": 10.0, "centre_eV": -1.63, "lower_mark_eV": -2.4, "upper_mark_eV": -0.3}, "Br 4p": {"electrons_per_atom": 5.6, "centre_eV": -1.41, "lower_mark_eV": -2.6, "upper_mark_eV": -0.4}}, "shares_within_0.3_eV_of_the_valence_band_top_percent": {"Br 4p": 66, "Tl 6s": 17, "Ag 4d": 15, "the rest": 3}, "shares_within_0.3_eV_of_the_conduction_band_bottom_percent": {"Tl 6p": 51, "Br 4p": 7, "Tl 6s": 1, "the rest": 41}, "shares_of_the_highest_filled_state_percent": {"Br 4p": 67, "Tl 6s": 21, "Ag 4d": 9, "the rest": 3}, "shares_of_the_lowest_empty_state_percent": {"Tl 6p": 59, "Br 4p": 5, "the rest": 36}}, "ground_state": {"method": "r²SCAN+rVV10", "program": "our DFT code", "energy_above_hull_meV_per_atom": 79, "magnetic_order": "none"}, "notes_on_the_results": {"notes": ["Part of Tl 6p lies far down, among the s bands, which pull its lower mark down to −13.7 eV, and can pull its centre too, which comes out at −3.66 eV, so neither is given as a value.", "The highest energy at which Cs 5p holds most of the states is −7.01 eV, and the next band begins 2.65 eV above that.", "The rest of the states lies in shells that aren't named, such as most elements' outer s, or in no orbital, as between the atoms. At the conduction-band bottom it is so large that the named shells are a poor description. Most metals' empty p shells aren't projected on, so their neighbours' counts and shares take in part of that weight.", "The remaining notes are on the crystal's structure and ground state.", "The crystal's relaxation began in space group C2/m with 16 atoms in the primitive cell, and ended within 0.03 Å of the higher symmetry of space group R-3m."]}, "run_times": {"this_property": ["Our DFT code, r²SCAN+rVV10 single point with density of states (16 atoms, 4×4×4 k-mesh, 7×7×7 k-mesh for the density of states): 30 s on 16 vCPUs (AMD EPYC)."]}}